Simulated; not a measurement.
{"formula": "TaO(PO4)", "space_group": "P4/n", "property": "Seebeck coefficient against doping and temperature", "of": {"carriers": "electrons"}, "method": {"name": "Boltzmann equation at a constant relaxation time, on HSE06's bands with spin–orbit coupling, as our own script fitted them to its levels and r²SCAN's", "program": "The DFT code and BoltzTraP2 26.3.1", "known_error": "In our only tests with gaps over 1 eV in r²SCAN, on three oxides and TiCoSb, whose gaps reach 2.2 eV, it fell short of all 14 measured coefficients, typically by a third."}, "notes": ["BoltzTraP2 interpolated the bands from 189 k-points that symmetry leaves distinct, and misses further points near the edges by about 1 meV.", "Each mass is that of one parabolic band with as many electrons and the same conductivity or Seebeck coefficient.", "The values without an axis are for grains of all orientations side by side.", "While one sign of carrier conducts, the coefficient depends on how the relaxation time changes with energy, and not on its length. The second set of values has scattering in proportion to the density of states, which in doped crystals missed measurements by more, nearly always falling short, and sometimes had the wrong sign.", "Doping only moves the Fermi level in the static crystal's bands, which is crude at 10²¹ per cm³. Phonon drag and polarons are left out, and whether the crystal can be so doped or so heated isn't calculated.", "The remaining notes are on the crystal's structure and ground state.", "In a wide-gap oxide of Ti, V, Nb, Ta, Mo or W, the gap in r²SCAN is typically 0 to 15% below the measured edge of absorption, by our tests."], "caution": "Some of these results are doubtful; see the notes after them.", "structure": {"origin_choice": 2, "cell": {"a": 6.447, "c": 3.998}, "sites": [["Ta", "2c", 0.25, 0.25, 0.2677], ["P", "2a", 0.25, 0.75, 0], ["O", "2c", 0.25, 0.25, 0.7206], ["O", "8g", 0.0557, 0.738, 0.7821]], "relaxed_in": "r²SCAN", "starting_structure": "a calculated one from the Materials Project"}, "values": {"net_doping_per_cm3": [1e+18, 1e+19, 1e+20, 1e+21], "seebeck_coefficient_microvolt_per_K": {"300 K": [-631, -434, -251, -124], "600 K": [-760, -562, -367, -186], "900 K": [-816, -618, -420, -229]}, "seebeck_coefficient_with_scattering_by_density_of_states_microvolt_per_K": {"300 K": [-540, -342, -155, -65], "600 K": [-665, -468, -275, -121], "900 K": [-739, -541, -345, -167]}, "seebeck_coefficient_by_axis_microvolt_per_K": {"a": {"300 K": [-637, -440, -254, -121], "600 K": [-761, -563, -367, -186], "900 K": [-816, -618, -421, -229]}, "c": {"300 K": [-626, -430, -248, -126], "600 K": [-760, -562, -367, -186], "900 K": [-816, -618, -420, -229]}}, "conductivity_over_relaxation_time_1e18_per_ohm_m_s": {"300 K": [0.017, 0.17, 1.6, 14], "600 K": [0.014, 0.14, 1.4, 13], "900 K": [0.013, 0.13, 1.3, 12]}, "conductivity_over_relaxation_time_by_axis_1e18_per_ohm_m_s": {"a": {"300 K": [0.01, 0.1, 0.98, 8.8], "600 K": [0.0087, 0.087, 0.87, 8.2], "900 K": [0.0078, 0.078, 0.78, 7.5]}, "c": {"300 K": [0.03, 0.3, 2.8, 25], "600 K": [0.025, 0.25, 2.5, 24], "900 K": [0.023, 0.23, 2.2, 22]}}, "fermi_level_above_the_conduction_band_bottom_eV": {"300 K": [-0.12, -0.06, 0.0, 0.1], "600 K": [-0.31, -0.2, -0.07, 0.07], "900 K": [-0.53, -0.35, -0.17, 0.02]}, "conductivity_mass_in_electron_masses": {"300 K": [1.7, 1.7, 1.8, 2.0], "600 K": [2.0, 2.0, 2.0, 2.1], "900 K": [2.2, 2.2, 2.2, 2.3]}, "seebeck_mass_in_electron_masses": {"300 K": [2.9, 2.9, 3.2, 4.7], "600 K": [4.0, 4.0, 4.0, 4.3], "900 K": [4.1, 4.1, 4.1, 4.1]}, "highest_power_factor_over_relaxation_time_1e10_W_per_m_K2_s": {"300 K": 22, "600 K": 47, "900 K": 64}, "doping_at_that_power_factor_per_cm3": {"300 K": 1e+21, "600 K": 1e+21, "900 K": 1e+21}, "seebeck_coefficient_at_that_power_factor_microvolt_per_K": {"300 K": -124, "600 K": -186, "900 K": -229}, "gap_of_these_bands_eV": 5.46}, "ground_state": {"method": "r²SCAN", "program": "dft", "energy_above_hull_meV_per_atom": 20, "magnetic_order": "none"}, "notes_on_the_results": {"notes": ["The bands are r²SCAN's, corrected by a fit to HSE06's own levels at 39 k-points. Near the edges the fit misses a point that is left out of it by about 3 meV, on average.", "The bands have a gap of 5.46 eV, against a gap of 4.32 eV in r²SCAN with spin–orbit coupling.", "Within 0.3 eV of their bottom, the conduction bands have minima at M (one valley, shared by 2 bands) and at a point near k = (0.38, 0.48, 0) (one valley, 0.08 eV higher). Here k is in the reciprocal axes of the conventional cell. Valleys with a barrier of under 15 meV between them count as one.", "The highest power factor is sought among the dopings of 10¹⁷ to 10²¹ per cm³ that give the coefficient the carriers' own sign, and leave the Fermi level within 0.5 eV of the gap. At 300, 600 and 900 K it is still rising at one of those limits.", "The remaining notes are on the crystal's structure and ground state.", "The crystal lies 20 meV per atom above another structure of this formula, one from the Materials Project in space group Pnma."]}, "run_times": {"this_property": ["r²SCAN+SOC single point with band energies, 6 runs (14 atoms, 54 k-points): from 7 s (bands at 4 k-points) to 21 s (bands at 85 k-points) on 16 vCPUs (AMD EPYC), summing to 74 s.", "Gaussian-process model of a hybrid's correction to the bands, 3 runs: 1 to 2 s each on 4 vCPUs (AMD EPYC), summing to 4 s.", "HSE06+SOC single point with band energies, 2 runs (14 atoms, 45 k-points, light settings): 68 s (bands at 18 k-points) and 68 s (bands at 12 k-points) on 16 vCPUs (AMD EPYC).", "BoltzTraP2, band interpolation and Boltzmann transport (14 atoms, 16 bands, 189 irreducible k-points): 6 s on 4 vCPUs (AMD EPYC).", "BoltzTraP2, band interpolation and search for valleys (14 atoms, 16 bands, 189 irreducible k-points): 3 s on 4 vCPUs (AMD EPYC).", "Together these used 57 vCPU-minutes."]}}